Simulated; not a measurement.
{"formula": "C13H12Br2N2OZn", "space_group": "P-1", "property": "Bader charges", "method": {"name": "r²SCAN+rVV10, with Bader's analysis of the density", "program": "our DFT code", "known_error": "In our tests on over 100 crystals, our DFT code's and VASP's mean charges of an element differed by 0.01 e in the median, and by about 0.3 e at most, in perchlorates, where our DFT code's match a calculation with all the electrons."}, "notes": ["Sites are numbered by element in the order of the structure's list, and are given only where an element's atoms differ by 0.05 e or more.", "A Bader charge is not an oxidation state: in a salt it's usually smaller, and in an alloy it also counts how the atoms share the space.", "Our own script averages the atoms' charges, and gives any maximum of the density on a bond between two like atoms of a non-metal or metalloid to those atoms.", "The remaining notes are on the crystal's structure and ground state.", "In a crystal of molecules, the gap in r²SCAN+rVV10 was typically 35 to 45% narrower than by G₀W₀ in our tests."], "values": {"mean_charges_e": {"N": -0.98, "H": 0.09, "Zn": 1.13, "C": 0.13, "O": -0.65, "Br": -0.62}, "charges_of_unlike_sites_e": {"N1": -0.62, "N2": -1.34, "H1": 0.1, "H2": 0.06, "H3": 0.11, "H4": 0.16, "H5": 0.09, "H6": 0.07, "H7": 0.12, "H8": 0.11, "H9": 0.06, "H10": 0.1, "H11": 0.06, "H12": 0.04, "C1": 0.54, "C2": 0.28, "C3": -0.06, "C4": 0.56, "C5": -0.05, "C6": 0.0, "C7": -0.03, "C8": -0.02, "C9": -0.02, "C10": 0.54, "C11": -0.03, "C12": -0.04, "C13": -0.03}, "mean_basin_volumes_Å3": {"N": 11.6, "H": 6.6, "Zn": 13.0, "C": 10.5, "O": 15.4, "Br": 41.7}}, "structure": {"cell": {"a": 7.12, "b": 8.022, "c": 12.641, "alpha": 85.46, "beta": 81.95, "gamma": 83.39}, "sites": [["N", "2i", 0.0455, 0.1676, 0.2326], ["N", "2i", 0.1752, 0.273, 0.4289], ["H", "2i", -0.0123, 0.1949, 0.0774], ["H", "2i", 0.028, 0.4742, 0.8835], ["H", "2i", 0.1021, 0.401, 0.6787], ["H", "2i", 0.1679, 0.9146, 0.6625], ["H", "2i", 0.1851, 0.9053, 0.8314], ["H", "2i", 0.1877, 0.1928, 0.8398], ["H", "2i", 0.212, 0.7147, 0.3236], ["H", "2i", 0.2682, 0.8349, 0.4905], ["H", "2i", 0.3181, 0.4899, 0.0517], ["H", "2i", 0.3427, 0.3835, 0.5179], ["H", "2i", 0.3418, 0.0189, 0.069], ["H", "2i", 0.5026, 0.7375, 0.0273], ["Zn", "2i", 0.387, 0.2393, 0.3051], ["C", "2i", 0.0059, 0.2141, 0.4254], ["C", "2i", 0.0332, 0.899, 0.8561], ["C", "2i", 0.0365, 0.2083, 0.8696], ["C", "2i", 0.04, 0.8508, 0.67], ["C", "2i", 0.0537, 0.6334, 0.1059], ["C", "2i", 0.0697, 0.3462, 0.6088], ["C", "2i", 0.0668, 0.931, 0.1173], ["C", "2i", 0.103, 0.7175, 0.3929], ["C", "2i", 0.1351, 0.7843, 0.4858], ["C", "2i", 0.2051, 0.3375, 0.5186], ["C", "2i", 0.2477, 0.6136, 0.0688], ["C", "2i", 0.2611, 0.9109, 0.0788], ["C", "2i", 0.351, 0.7526, 0.0553], ["O", "2i", 0.1979, 0.2438, 0.2017], ["Br", "2i", 0.4175, 0.545, 0.7287], ["Br", "2i", 0.4775, 0.0431, 0.6802]], "relaxed_in": "r²SCAN+rVV10", "starting_structure": "a measured one from the Crystallography Open Database"}, "ground_state": {"method": "r²SCAN+rVV10", "program": "our DFT code", "energy_above_hull_meV_per_atom": 255, "magnetic_order": "none"}, "notes_on_the_results": {"notes": ["The remaining notes are on the crystal's structure and ground state.", "Its volume ends 5% smaller than in the measured structure from which it began. The calculation leaves out thermal and zero-point expansion."]}, "run_times": {"this_property": ["Our DFT code, r²SCAN+rVV10 single point with Bader charges (62 atoms, 72 k-points): 33 s on 16 vCPUs (AMD EPYC)."]}}